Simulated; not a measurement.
{"formula": "C12H18Br4", "space_group": "Cc", "property": "point defect", "of": {"defect": "H vacancy", "site": ["H", "4a", 0.3921, 0.4044, 0.0615]}, "method": {"name": "HSE06 supercell at one k-point, with the atoms held where r²SCAN+rVV10 left them after a search in PBEsol, and corrected for its size", "program": "VASP 6.6.1, with our DFT code for the band gap and the permittivities, and pydefect 0.10.1 for the correction"}, "notes": ["Only the nearest neighbours are listed, so longer bonds may be left out.", "The remaining notes are on the crystal's structure and ground state.", "In a crystal of molecules, the gap in r²SCAN+rVV10 was typically 35 to 45% narrower than by G₀W₀ in our tests."], "caution": "Some of these results are doubtful; see the notes after them.", "values": {"host_band_gap_eV": 5.36, "stable_charges": [1, 0, -1], "further_charges_may_be_stable": true, "transition_levels": [{"charges": "+1/0", "above_valence_band_eV": 0.94, "below_conduction_band_eV": 4.42}, {"charges": "0/-1", "above_valence_band_eV": 3.06, "below_conduction_band_eV": 2.3}]}, "structure": {"cell": {"a": 6.545, "b": 31.113, "c": 7.548, "beta": 108.2}, "sites": [["C", "4a", 0, 0.0491, 0], ["C", "4a", 0.0085, 0.0815, 0.685], ["C", "4a", 0.1967, 0.1051, 0.2447], ["C", "4a", 0.2086, 0.1086, 0.7373], ["C", "4a", 0.2106, 0.0658, 0.1306], ["C", "4a", 0.2081, 0.1514, 0.7276], ["C", "4a", 0.3346, 0.1904, 0.0943], ["C", "4a", 0.3914, 0.2121, 0.9366], ["C", "4a", 0.3915, 0.4221, 0.3332], ["C", "4a", 0.4026, 0.1796, 0.7861], ["C", "4a", 0.4097, 0.1286, 0.3313], ["C", "4a", 0.4786, 0.1535, 0.1872], ["H", "4a", 0.0342, 0.3948, 0.899], ["H", "4a", 0.021, 0.017, 0.9513], ["H", "4a", 0.0443, 0.2709, 0.4905], ["H", "4a", 0.0487, 0.34, 0.3345], ["H", "4a", 0.0436, 0.0492, 0.6457], ["H", "4a", 0.0539, 0.1681, 0.6786], ["H", "4a", 0.0766, 0.1268, 0.1556], ["H", "4a", 0.1312, 0.0956, 0.3552], ["H", "4a", 0.1702, 0.1782, 0.043], ["H", "4a", 0.2333, 0.4362, 0.2646], ["H", "4a", 0.2682, 0.2361, 0.8747], ["H", "4a", 0.3184, 0.0707, 0.0474], ["H", "4a", 0.3629, 0.0918, 0.784], ["H", "4a", 0.3642, 0.3899, 0.3804], ["H", "4a", 0.3941, 0.1505, 0.4391], ["H", "4a", 0.3921, 0.4044, 0.0615], ["H", "4a", 0.4161, 0.1984, 0.6675], ["H", "4a", 0.4901, 0.132, 0.0766], ["Br", "4a", 0.2785, 0.3263, 0.7948], ["Br", "4a", 0.2901, 0.46, 0.6397], ["Br", "4a", 0.3119, 0.2344, 0.2777], ["Br", "4a", 0.3645, 0.02, 0.3069]], "relaxed_in": "r²SCAN+rVV10", "starting_structure": "a measured one from the Crystallography Open Database"}, "ground_state": {"method": "r²SCAN+rVV10", "program": "our DFT code", "energy_above_hull_meV_per_atom": 88, "magnetic_order": "none"}, "notes_on_the_results": {"notes": ["Charges from +3 to −1 were calculated, in a supercell of 204 atoms whose images lie 11.4 Å apart. There, at one mean-value k-point, away from Γ, VASP relaxed ten defect structures with PBEsol, and then, with r²SCAN+rVV10, the best at each charge that the defect held. A relaxation stops, often at its first step in the second functional, once it is predicted to gain under 4 meV more in the first or 8 meV in the second, and that gain is counted. One that runs out of steps may have up to 50 meV left. The size correction (after Kumagai and Oba) uses a static permittivity of 2.9 to 3.2 by axis. Of three sites it is on the one that is lowest at a charge of +1, by 0.30 and 0.54 eV in PBEsol. Its other charges were started only there, and on another site its levels may differ. Of the 18 sites that H has, only three were calculated.", "VASP then ran HSE06 on three of the defect's structures and on the perfect cell, with the atoms held. Those are the states that were stable in r²SCAN or might become so, and the hybrid hasn't tested any other charge. The valence-band top is the perfect cell's highest level, moved by r²SCAN's step from its k-point to the true top, and the gap of 5.4 eV is HSE06's by our DFT code.", "As the Fermi level rises through the gap, the defect's charge seems to go from +1 to 0, then −1. (+1/0) lies 0.94 eV above the valence-band top and 4.42 eV below the conduction-band bottom. (0/−1) lies 3.06 eV above the valence-band top and 2.30 eV below the conduction-band bottom.", "Counting from the valence-band top, the study from r²SCAN+rVV10's energies, in the same gap, has (+1/0) at 0.88 eV; (0/−1) at 3.13 eV.", "At a charge of +1, one H atom nearby moves 1.0 Å, and then has 1 C at 1.09 Å, while 3 other H atoms move 0.6 to 0.8 Å. At a charge of 0, with one unpaired electron and 70% of the atoms' spin on two C, one H atom nearby moves 1.0 Å, and then has 1 C at 1.10 Å, while 2 other H atoms move 0.7 to 0.8 Å. At a charge of −1, one C atom nearby moves 1.0 Å towards the site, and then has 1 H at 1.08 Å, while one other C atom moves 0.5 Å away from the site.", "The study in r²SCAN has these doubts, which the hybrid hasn't tested. A separate search, for the crystal's doping limits, found this defect lower, with a formation energy at the valence-band top of 3.78 eV at a charge of −1, though perhaps on another site. So a stable charge or a level may be missing or wrong here.", "HSE06 often makes so wide a gap too narrow, by a few tenths of an eV or, in the widest, by over 2 eV, so levels may lie further from one edge or both than is given, and one just inside the true gap may be missed."], "on_the_method": {"known_error": "This sort of defect wasn't checked systematically, but donors' levels deeper than 0.1 eV were 0.3 eV from measured ones on average, and anion vacancies' 0.5 eV."}}, "run_times": {"this_property": ["Our DFT code, r²SCAN single point, 2 runs (68 atoms): 12 s (15 k-points) and 27 s (60 k-points) on 16 vCPUs (AMD EPYC).", "Our DFT code, r²SCAN single point with band energies, 3 runs (68 atoms): from 17 s (15 k-points, bands at 13 k-points) to 29 s (15 k-points, bands at 35 k-points) on 16 vCPUs (AMD EPYC), summing to 65 s.", "Our DFT code, HSE06 single point with band energies (68 atoms, 9 k-points, bands at 2 k-points): 2.0 min on 32 vCPUs (AMD EPYC).", "Our DFT code, r²SCAN DFPT Γ-point phonons, permittivity and Born charges with their ground state (68 atoms, 15 k-points, further k-points of its own for the field's response): 5.5 min on 16 vCPUs (AMD EPYC).", "pydefect, finite-size charge corrections, 11 runs: 2 to 4 s each on 4 vCPUs (AMD EPYC), summing to 29 s.", "Its runs, timed or not, include those on the perfect crystal, and the semilocal search for the defect's structures."]}}